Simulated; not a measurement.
{"formula": "La8ZnSi2", "space_group": "C2/m", "property": "magnetic ground state among collinear orders", "method": {"name": "r²SCAN", "program": "dft", "known_error": "On metals with no moment on V to Ni or in an f shell in our tests, it told rightly whether a magnet has a net moment or is an antiferromagnet in 4 of 7, gave moments to 7 of 18 that have no magnetic order, and made weak magnets' moments several times too large. Its competing phases and elements may have used any of our builds. Put on one zero, their energies agreed within 0.13 meV per atom in nine of ten, but about one magnetic run in fifty ended in another state."}, "notes": ["The moments are spins alone, and a site's is that within a sphere whose radius is about 0.4 of its atom's shortest bond.", "A label such as La3 counts that element's sites, in the structure's order."], "caution": "Some of these results are doubtful; see the notes after them.", "structure": {"cell": {"a": 18.722, "b": 4.92, "c": 7.602, "beta": 109.69}, "sites": [["La", "4i", 0.0878, 0, 0.4614], ["La", "4i", 0.1648, 0, 0.9636], ["La", "4i", 0.2918, 0, 0.6851], ["La", "4i", 0.4848, 0, 0.2342], ["Zn", "2a", 0, 0, 0], ["Si", "4i", 0.3222, 0, 0.2979]], "relaxed_in": "r²SCAN", "starting_structure": "a calculated one from the Alexandria database"}, "values": {"magnetic_order": "ferromagnetic", "kind_of_order_is_decided_in_this_method": false, "net_moment_μB_per_formula_unit": 0.61, "magnetisation_T": 0.022, "site_moments_μB": {"La3": 0.14}, "spin_polarisation_at_fermi_level_percent": -3, "list_of_orders": [{"order": "parallel spins", "energy_meV_per_magnetic_atom": 0}, {"order": "no moments", "energy_meV_per_magnetic_atom": 5.3}]}, "ground_state": {"method": "r²SCAN", "program": "dft", "energy_above_hull_meV_per_atom": 53}, "notes_on_the_results": {"notes": ["By their coarse meshes of k-points, the list's energies can be several meV off.", "The polarisation is averaged over about 0.1 eV, and is negative since it favours the minority spin.", "The magnetic order is undecided, since the lowest states are too close to rank with confidence. One of them has no moments, and the values are for another. DFT often gives a metal weak moments that the real one lacks, so this one's may not be real.", "This is the lowest state found from 13 collinear starts. The list's distances and energies, per magnetic atom, are from rougher runs with fewer k-points, on the structure relaxed from parallel spins. With the full k-points, and relaxed only where that promised a gain, the best other state lies 2.4 meV per magnetic atom higher. The atoms that count as magnetic here are 1/4 of the La."]}}